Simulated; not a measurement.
{"formula": "TeSe5", "space_group": "C2", "property": "point defect", "of": {"defect": "Te vacancy"}, "method": {"name": "DD-RSH-CAM supercell at one k-point, with the atoms held where r²SCAN+rVV10 left them after a search in PBEsol, and corrected for its size", "program": "VASP 6.6.1, with our DFT code for the band gap and the permittivities, and pydefect 0.10.1 for the correction", "known_error": "Seven anion vacancies' levels were 0.2 eV from measured ones on average."}, "notes": ["Charges from +2 to −2 were calculated, in a supercell of 48 atoms whose images lie 11.4 Å apart. There, at one mean-value k-point, away from Γ, VASP relaxed 18 defect structures with PBEsol, and then, with r²SCAN+rVV10, the best at each charge that the defect held. A relaxation stops, often at its first step in the second functional, once it is predicted to gain under 4 meV more in the first or 8 meV in the second, and that gain is counted. One that runs out of steps may have up to 50 meV left. The size correction (after Kumagai and Oba) uses a static permittivity of 12.1 to 19.0 by axis.", "Only the nearest neighbours are listed, so longer bonds may be left out.", "The remaining notes are on the crystal's structure and ground state.", "Without spin–orbit coupling, a narrow gap in r²SCAN+rVV10 of a compound of Sb, Te, Hg or Tl can be too wide as well as too narrow."], "caution": "Some of these results are doubtful; see the notes after them.", "values": {"host_band_gap_eV": 1.35, "stable_charges": [2, 1, 0, -1, -2], "transition_levels": [{"charges": "+2/+1", "above_valence_band_eV": 0.12, "below_conduction_band_eV": 1.23}, {"charges": "+1/0", "above_valence_band_eV": 0.44, "below_conduction_band_eV": 0.91}, {"charges": "0/-1", "above_valence_band_eV": 0.45, "below_conduction_band_eV": 0.89}, {"charges": "-1/-2", "above_valence_band_eV": 0.74, "below_conduction_band_eV": 0.61}]}, "structure": {"cell": {"a": 7.542, "b": 4.278, "c": 10.382, "beta": 90.66}, "sites": [["Te", "2a", 0, 0, 0], ["Se", "2b", 0, 0.9516, 0.5], ["Se", "4c", 0.1146, 0.6126, 0.3391], ["Se", "4c", 0.1149, 0.6164, 0.824]], "relaxed_in": "r²SCAN+rVV10", "starting_structure": "a calculated one, made by putting other elements into a structure from the Materials Project or the Crystallography Open Database and relaxing it with the learned potential PET-OMat"}, "ground_state": {"method": "r²SCAN+rVV10", "program": "our DFT code", "energy_above_hull_meV_per_atom": 1, "magnetic_order": "none"}, "notes_on_the_results": {"notes": ["From another starting structure this defect rearranged the whole cell, so a lower form exists, its energies are upper limits, and its levels may be wrong.", "VASP then ran DD-RSH-CAM on five of the defect's structures and on the perfect cell, with the atoms held. Those are the states that were stable in r²SCAN or might become so, and the hybrid hasn't tested any other charge. The valence-band top is the perfect cell's highest level, moved by r²SCAN's step from its k-point to the true top, and the gap of 1.3 eV is DD-RSH-CAM's by our DFT code. These values leave out spin–orbit coupling, which narrows the ground state's gap by 0.03 eV. DD-RSH-CAM's share of exact exchange falls from 100% at short range to 8% at long range, which is the inverse of the crystal's electronic permittivity, and is half way between at 0.4 Å.", "As the Fermi level rises through the gap, the defect's charge goes from +2 to +1, then 0, then −1, then −2. (+2/+1) lies 0.12 eV above the valence-band top and 1.23 eV below the conduction-band bottom. (+1/0) lies 0.44 eV above the valence-band top and 0.91 eV below the conduction-band bottom. (0/−1) lies 0.45 eV above the valence-band top and 0.89 eV below the conduction-band bottom. (−1/−2) lies 0.74 eV above the valence-band top and 0.61 eV below the conduction-band bottom.", "Counting from the valence-band top, the study from r²SCAN+rVV10's energies, in HSE06's gap of 1.4 eV, has (+2/+1) at 0.00 eV; (+1/−1) at 0.26 eV; (−1/−2) at 0.67 eV. That puts (+2/+1) 1.38 eV, (+1/−1) 1.12 eV and (−1/−2) 0.71 eV below HSE06's conduction-band bottom.", "At a charge of 0, its 2 nearest Se (at first 2.61 Å away) move by up to 0.8 Å outwards and 0.2 Å inwards, and two Se have formed a bond of 2.41 Å. At a charge of −1, with one unpaired electron and 59% of the atoms' spin on two Se, its 2 nearest Se (at first 2.61 Å away) move about 0.25 Å inwards. At a charge of +1, with one unpaired electron and 73% of the atoms' spin on two Se, its 2 nearest Se (at first 2.61 Å away) move by up to 0.9 Å outwards and 0.1 Å inwards, and two Se have formed a bond of 2.40 Å. At a charge of −2, its 2 nearest Se (at first 2.61 Å away) move about 0.6 Å inwards. At a charge of +2, one Se atom nearby moves 1.0 Å away from the site, and then has 2 Se at 2.36 to 2.42 Å, while 3 other Se atoms move 0.6 to 0.7 Å, and 4 atoms have between them formed 2 Se–Se bonds of 2.42 to 2.53 Å.", "At a charge of +2 at least one starting structure didn't settle, or rearranged the whole cell, and is left out. That near the valence-band top, and at so high a charge, (+2/+1) may not lie in the gap at all, given the error of the correction for the cell's size.", "The charge 0 is stable by only 0.01 eV, which is within this method's error, so it may not be stable at all.", "The remark that a lower form exists rests on runs at a charge of −4 and −6, beyond the charges that were calculated here. So a further charge may be stable, but that doesn't show a lower form at any of these.", "The remaining notes are on the crystal's structure and ground state.", "The crystal's relaxation began in space group P1 with 6 atoms in the primitive cell, and ended within 0.03 Å of the higher symmetry of space group C2."]}, "run_times": {"this_property": ["Our DFT code, r²SCAN DFPT permittivity and Born charges with their ground state (6 atoms, 168 k-points, 1,014-point k-mesh for the density and further k-points of its own for the field's response): 3.9 min on 16 vCPUs (AMD EPYC).", "Our DFT code, RPA@r²SCAN dielectric matrix at one q-point with its ground state (6 atoms, 4 k-points, 699 empty bands, 150 eV screening cutoff): 11 s on 16 vCPUs (AMD EPYC).", "Our DFT code, DD-RSH-CAM single point (6 atoms, 96 k-points): 2.1 min on 16 vCPUs (AMD EPYC).", "Our DFT code, DD-RSH-CAM's screened stand-in single point with band energies (6 atoms, 96 k-points, bands at 6 k-points): 3.8 min on 16 vCPUs (AMD EPYC).", "Our DFT code, r²SCAN single point, 2 runs (6 atoms): 14 s (60 k-points) and 28 s (252 k-points) on 4 vCPUs (Intel Xeon).", "Our DFT code, r²SCAN single point with band energies, 5 runs (6 atoms): from 8 s (60 k-points, bands at 15 k-points) to 53 s (60 k-points, bands at 166 k-points) on 4 vCPUs, summing to 2.1 min.", "Our DFT code, HSE06 single point with band energies (6 atoms, 96 k-points, bands at 7 k-points): 2.3 min on 16 vCPUs (Intel Xeon).", "Our DFT code, r²SCAN DFPT Γ-point phonons, permittivity and Born charges with their ground state (6 atoms, 168 k-points, 1,014-point k-mesh for the density and further k-points of its own for the field's response): 5.0 min on 16 vCPUs (Intel Xeon).", "pydefect, finite-size charge corrections, 20 runs: 2 to 3 s each on 4 vCPUs, summing to 44 s.", "Its runs, timed or not, include those on the perfect crystal, and the semilocal search for the defect's structures."]}}